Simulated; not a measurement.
{"title": "First ligand exchange, on α-quartz SiO₂(10-10) with 7.6 vicinal silanols per nm²: AlMe₃ monomer binds at O–H and loses Me as CH₄", "sort": "first ligand exchange", "process": "Steps of this sort occur in a precursor's half-cycle of atomic layer deposition. These molecules and this surface are one of many combinations that were calculated for comparison, and need not be a working process.", "equation": "O–H* + AlMe₃ → O–AlMe₂* + CH₄", "notation": "A star marks what is bound to the surface. Me is methyl. AlMe₃ arrives as a monomer. Such compounds can form dimers or chains, and the energies leave out what it takes to part those.", "surface": "α-quartz SiO₂(10-10) with 7.6 vicinal silanols per nm²", "molecules": ["AlMe₃, trimethylaluminium (TMA)", "CH₄, methane"], "series": [{"series": "on several surfaces: AlMe₃ monomer binds at X–H and loses Me as CH₄", "what_changes": "the surface", "here": "α-quartz SiO₂(10-10) with 7.6 vicinal silanols per nm²"}, {"series": "on α-quartz SiO₂(10-10) with 7.6 vicinal silanols per nm²: MMe₃ binds at O–H and loses Me as CH₄", "what_changes": "the central atom M", "here": "Al (monomer)"}], "method": {"slab": "The slab was cut from the bulk crystal, with six planes of Si. Its lowest layers are held at the bulk's places, and their cut bonds are capped with OH. Its top was annealed with the learned potential PET-MAD-S 1.6, and r²SCAN+rVV10 then chose among several forms. The cell has r²SCAN+rVV10's own lattice constants. For this record DFT relaxed all but the 50 held atoms of the slab's 120 (Si₃₀H₂₀O₇₀), in a periodic cell of 11.12 by 11.80 Å at 85° (1.31 nm²) that is 25 Å high.", "dft": "Plane-wave PAW DFT in our DFT code, with a cutoff of 540 eV (around which the plane waves fade out), the Γ point alone, Gaussian smearing of 0.01 eV and a dipole correction. Each gas is one molecule in a box, at the same cutoff. Structures were converged on r²SCAN+rVV10's own forces, to 0.03 eV/Å unless a doubt says otherwise, by our optimiser, in which a learned potential only chooses the next point. Each energy is then a single point with a search for lower electronic states, magnetic ones included. The values in HSE06-D3(BJ), rev-vdW-DF2, RPBE and ωB97M-V are such single points on r²SCAN+rVV10's structures, and not those methods' own minima or saddles. RPBE has no dispersion term, so can put a state that dispersion binds, as it does a large adsorbed molecule, far too high.", "search": "Paths were searched with the potential PET-MAD (PET-MAD-S 1.6, learned from r²SCAN without spin), with D3(BJ) added. From 16 choices of reacting atoms it relaxed 199 poses with the bonds half made, tried to climb from 32 of them to saddles, and drove the bonds from 20 other starts, and found 50 paths, repeats included. The choices were of these sorts: at an OH bonded to one Si, with that group's own hydrogen; at an OH bonded to one Si, with the proton of a neighbour, an OH bonded to one Si; at an OH bonded to one Si, with that group's own hydrogen, from a start that also touches an OH bonded to one Si. A second learned potential made 185 further searches for saddles and relaxed 200 poses of the adsorbed gas. 9 of the lowest paths were then tried in DFT. The record gives one that runs downhill from the gas if there is one, and otherwise the lowest, preferring those without side reactions. Each saddle has a negative curvature in DFT, and was followed down on both sides. A lower path, or another reaction altogether, may exist. Any barrier between the gas and the path's start wasn't searched for in DFT.", "clusters": "A value “on a cluster” is the slab's in ωB97M-V, plus the named method's less ωB97M-V's on C3H17AlO2Si2, which is cut from each structure around the reacting atoms, with H on its 6 cut bonds. A gas is its own cluster. Those runs are our DFT code's, all-electron and scalar-relativistic, with the functionals in x2c-TZVPPall with added diffuse functions, and with no counterpoise correction. CCSD(T) is on restricted Hartree–Fock orbitals, with a frozen core and frozen natural orbitals, in x2c-TZVPPall, and MP2 adds the step to x2c-QZVPPall with diffuse functions, without extrapolating. Whatever the cluster leaves out, such as most of a molecule's binding by dispersion, stays the hybrid's. As a test of the cut, the change from r²SCAN+rVV10 to ωB97M-V in the barrier differs by 0.01 eV between cluster and slab, or 2% of that value.", "zero_point_terms": "They are harmonic, from the vibrations of 19 atoms at and around the reacting bonds, with all the others held. Each is for r²SCAN+rVV10's own states, and needn't suit a method whose value is between others.", "warnings": "The optimiser's points go through the program's interface for dynamics, which can warn of a trajectory's energy whenever the search jumps to an unrelated structure. A real change of electronic state at a given structure shows against its single point, and is then listed as a doubt."}, "known_errors": ["This sort of step missed our check against measurements. Against 4 measured apparent activation energies, of silanes with silica's OH and of water with Al–CH₃, with zero-point terms added, r²SCAN+rVV10 was off by 0.27 eV on average (31% of their mean size), and too low in 2. On the same structures the error was 0.26 eV (30%) in HSE06-D3(BJ), 0.28 eV (33%) in rev-vdW-DF2, 0.48 eV (56%) in RPBE. Of 5 differences over 0.3 eV between those cases, r²SCAN+rVV10 had the right sign in 3, and was off by 0.45 eV (55%) on average. One reference was measured in supercritical CO₂, and one is our slope through two measured rates. No barrier of a metal precursor, or on a nitride, was checked. As a rough test of energies, one molecule's ligand exchanges in r²SCAN+rVV10 released this share of a whole cycle's measured heat, which includes the film's condensation: 72% for Al₂O₃.", "In 97 random steps of this kind, searched with one potential, a second search with twice the tries found a path more than 0.1 eV lower, or one with no barrier, in 16, where barriers averaged 0.9 eV. Three slower ones hadn't ended, and neither search can find a mechanism that wasn't among its routes.", "On our structures, mostly of non-metals, VASP's single points repeated 133 of r²SCAN+rVV10's barriers to 0.008 eV on average (1% of their mean size), and 159 reaction energies to 0.012 eV (1%). A finer k-mesh moved such values by under 0.01 eV on average (under 1%), and by 0.17 eV at most.", "Energies are electronic ones, extrapolated to no smearing, with no zero-point, thermal or entropy terms and no spin–orbit coupling. They hold for this slab and coverage, and the slab's size wasn't varied for this case."], "reacting_bonds": {"site_and_mechanism": "at an OH bonded to one Si, with that group's own hydrogen, from a start that also touches an OH bonded to one Si", "bonds_to_form": ["H107–C126", "Al121–O102"], "bonds_to_break": ["O102–H107", "Al121–C126"], "pairs_that_the_search_drew_together": ["Al121–O115"]}, "outcome": "One saddle was found on the path.", "values": [{"quantity": "barrier", "definition": "The energy of the saddle less that of the path's start.", "eV": {"r²SCAN+rVV10": 0.43, "CCSD(T) on a cluster": 0.66, "HSE06-D3(BJ)": 0.51, "rev-vdW-DF2": 0.34, "RPBE": 0.43, "ωB97M-V": 0.61}, "agreement": "The slab's 4 methods with dispersion span 0.27 eV, or 63% of r²SCAN+rVV10's value.", "zero_point_term_to_add_eV": {"r²SCAN+rVV10": -0.09}}, {"quantity": "saddle's energy from the gas", "definition": "The energy of the saddle less that of the reactants apart. It's negative where the saddle lies below the gas's level.", "eV": {"r²SCAN+rVV10": -0.72, "CCSD(T) on a cluster": -0.49, "HSE06-D3(BJ)": -0.63, "rev-vdW-DF2": -0.59, "RPBE": 0.35, "ωB97M-V": -0.51}, "agreement": "The slab's 4 methods with dispersion agree on the sign, and span 0.21 eV, or 29% of r²SCAN+rVV10's value. RPBE, without dispersion, has the opposite sign to r²SCAN+rVV10.", "zero_point_term_to_add_eV": {"r²SCAN+rVV10": -0.04}}, {"quantity": "reverse barrier", "definition": "The energy of the saddle less that of the path's end.", "eV": {"r²SCAN+rVV10": 2.25, "CCSD(T) on a cluster": 2.51, "HSE06-D3(BJ)": 2.26, "rev-vdW-DF2": 2.15, "RPBE": 2.17, "ωB97M-V": 2.43}, "agreement": "The slab's 4 methods with dispersion span 0.28 eV, or 12% of r²SCAN+rVV10's value.", "zero_point_term_to_add_eV": {"r²SCAN+rVV10": -0.1}}, {"quantity": "adsorption energy", "definition": "The energy of the path's start less that of the reactants apart. It's negative where the gas binds, before it reacts. Only places near the reacting sites were searched.", "eV": {"r²SCAN+rVV10": -1.15, "CCSD(T) on a cluster": -1.14, "HSE06-D3(BJ)": -1.15, "rev-vdW-DF2": -0.94, "RPBE": -0.08, "ωB97M-V": -1.12}, "agreement": "The slab's 4 methods with dispersion agree on the sign, and span 0.21 eV, or 18% of r²SCAN+rVV10's value. RPBE, without dispersion, has the same sign as r²SCAN+rVV10.", "zero_point_term_to_add_eV": {"r²SCAN+rVV10": 0.06}}, {"quantity": "reaction energy", "definition": "The energy of the products apart less that of the reactants apart. It's negative where the step releases energy. The surface after was relaxed from this path's end, and may not be in its lowest form.", "eV": {"r²SCAN+rVV10": -2.81, "CCSD(T) on a cluster": -2.84, "HSE06-D3(BJ)": -2.73, "rev-vdW-DF2": -2.61, "RPBE": -1.96, "ωB97M-V": -2.77}, "agreement": "The slab's 4 methods with dispersion agree on the sign, and span 0.20 eV, or 7% of r²SCAN+rVV10's value. RPBE, without dispersion, has the same sign as r²SCAN+rVV10.", "zero_point_term_to_add_eV": {"r²SCAN+rVV10": 0.04}}, {"quantity": "reaction energy before anything leaves", "definition": "The energy of the path's end less that of the reactants apart.", "eV": {"r²SCAN+rVV10": -2.97, "CCSD(T) on a cluster": -3.0, "HSE06-D3(BJ)": -2.89, "rev-vdW-DF2": -2.75, "RPBE": -1.83, "ωB97M-V": -2.94}, "agreement": "The slab's 4 methods with dispersion agree on the sign, and span 0.22 eV, or 7% of r²SCAN+rVV10's value. RPBE, without dispersion, has the same sign as r²SCAN+rVV10.", "zero_point_term_to_add_eV": {"r²SCAN+rVV10": 0.07}}, {"quantity": "desorption energy of what leaves", "definition": "The energy of the products apart less that of the path's end. It includes the surface's relaxation afterwards, and no barrier to it was searched for.", "eV": {"r²SCAN+rVV10": 0.16, "CCSD(T) on a cluster": 0.16, "HSE06-D3(BJ)": 0.16, "rev-vdW-DF2": 0.14, "RPBE": -0.13, "ωB97M-V": 0.17}, "agreement": "The slab's 4 methods with dispersion agree on the sign, and span 0.03 eV, or 19% of r²SCAN+rVV10's value. RPBE, without dispersion, has the opposite sign to r²SCAN+rVV10.", "zero_point_term_to_add_eV": {"r²SCAN+rVV10": -0.03}}], "rate_constants": {"about": "log₁₀ of rates in s⁻¹ over one saddle at one site, by harmonic transition-state theory. Each takes its method's energies, and r²SCAN+rVV10's quantum vibrations of the atoms that the zero-point terms cover, with those under 50 cm⁻¹ raised to that. The spread is that of the methods with dispersion. It isn't the whole error, since tunnelling, other paths, anharmonic motion and the other atoms' entropy are left out. None is given where a barrier is too low for the theory, or from a molecule that the method binds by under 3kT. They haven't been checked against measurements, and aren't rates of growth or etching.", "tables": [{"of": "From the gas over the saddle. It's for a free site and an ideal gas at 1 Torr, and holds while adsorbed molecules mostly desorb again. None is given where they would mostly fill the site.", "rates": [{"celsius": 200, "log10_per_second": {"r²SCAN+rVV10": null, "CCSD(T) on a cluster": 4.5, "HSE06-D3(BJ)": null, "rev-vdW-DF2": null, "RPBE": -4.4, "ωB97M-V": 4.8}}, {"celsius": 300, "log10_per_second": {"r²SCAN+rVV10": null, "CCSD(T) on a cluster": 3.6, "HSE06-D3(BJ)": null, "rev-vdW-DF2": 4.5, "RPBE": -3.8, "ωB97M-V": 3.8}}, {"celsius": 400, "log10_per_second": {"r²SCAN+rVV10": null, "CCSD(T) on a cluster": 2.9, "HSE06-D3(BJ)": 4.0, "rev-vdW-DF2": 3.7, "RPBE": -3.3, "ωB97M-V": 3.1}}]}, {"of": "From the path's start over the saddle. The molecule can desorb instead, so this doesn't rank gases by how readily they react.", "rates": [{"celsius": 100, "log10_per_second": {"r²SCAN+rVV10": 8.0, "CCSD(T) on a cluster": 4.9, "HSE06-D3(BJ)": 6.8, "rev-vdW-DF2": 9.1, "RPBE": null, "ωB97M-V": 5.5}, "spread_in_decades": 4.2}, {"celsius": 200, "log10_per_second": {"r²SCAN+rVV10": 8.9, "CCSD(T) on a cluster": 6.5, "HSE06-D3(BJ)": 8.0, "rev-vdW-DF2": 9.8, "RPBE": null, "ωB97M-V": 7.0}, "spread_in_decades": 3.3}, {"celsius": 300, "log10_per_second": {"r²SCAN+rVV10": 9.5, "CCSD(T) on a cluster": 7.5, "HSE06-D3(BJ)": 8.8, "rev-vdW-DF2": 10.3, "RPBE": null, "ωB97M-V": 7.9}, "spread_in_decades": 2.8}, {"celsius": 400, "log10_per_second": {"r²SCAN+rVV10": 10.0, "CCSD(T) on a cluster": 8.3, "HSE06-D3(BJ)": 9.3, "rev-vdW-DF2": 10.6, "RPBE": null, "ωB97M-V": 8.6}, "spread_in_decades": 2.3}]}, {"of": "Backwards from the path's end over the saddle. The molecule can desorb instead, so this doesn't rank gases by how readily they react.", "rates": [{"celsius": 100, "log10_per_second": {"r²SCAN+rVV10": -18.3, "CCSD(T) on a cluster": -22.0, "HSE06-D3(BJ)": -18.5, "rev-vdW-DF2": -17.1, "RPBE": null, "ωB97M-V": -20.8}, "spread_in_decades": 4.9}, {"celsius": 200, "log10_per_second": {"r²SCAN+rVV10": -12.3, "CCSD(T) on a cluster": -15.2, "HSE06-D3(BJ)": -12.5, "rev-vdW-DF2": null, "RPBE": null, "ωB97M-V": -14.3}}]}]}, "notes": ["Al121–C126 parted between intermediate 1 and the path's end, along a rough scan that rose by 0.06 eV at most and stayed below the highest saddle.", "Where two minima follow each other on the path, the saddle between them wasn't located. They can differ in conformation or in bonding.", "A separate search over sites and conformers found no product of this equation alone that lies more than 0.05 eV below this path's."], "states": {"about": "All of these are r²SCAN+rVV10's, unless a key names another method. An atom's number is its place in the cell, and a bonded neighbour is any atom within about 1.3 times the sum of the covalent radii, which at a saddle can be a mere contact. Energies count from the surface before the step, with any arriving gas far away. An imaginary wavenumber is from DFT's curvature along a direction that the optimiser's model gave, so its size is a lower limit. Stiff vibrations are the harmonic ones above 1300 cm⁻¹, of the atoms around the reacting bonds alone. A slab's gap and edges are those of the whole thin slab at its k-points, surface states and underside included, so they aren't the material's own. Where a molecule has no bound empty level, its LUMO is a state of its box. The dipole is the whole cell's, and is positive where its positive end is on top.", "in_order": [{"state": "the surface before the step", "is": "a minimum", "lengths_Å": {"O102–H107": 0.97}, "stiff_vibrations_per_cm": [3434, 3663], "bonded_neighbours_Å": {"O102": "H107 0.97, Si67 1.63", "H107": "O102 0.97", "O115": "H120 0.98, Si75 1.61"}, "bader_charges_e": {"O102": -1.46, "H107": 0.64, "O115": -1.49}, "gap_eV": {"r²SCAN+rVV10": 6.46, "HSE06-D3(BJ)": 7.56}, "band_edges_from_the_vacuum_eV": {"r²SCAN+rVV10": {"highest_filled": -8.51, "lowest_empty": -2.05}, "HSE06-D3(BJ)": {"highest_filled": -9.41, "lowest_empty": -1.85}}, "dipole_e_Å": -0.24}, {"state": "the arriving gas", "is": "a molecule of AlC₃H₉", "lengths_Å": {"Al121–C126": 1.95}, "bonded_neighbours_Å": {"Al121": "C122 1.95, C126 1.95, C130 1.95", "C126": "H127 1.09, H128 1.09, H129 1.10, Al121 1.95"}, "bader_charges_e": {"Al121": 2.35, "C126": -0.75}, "homo_lumo_gap_eV": {"r²SCAN+rVV10": 5.74, "HSE06-D3(BJ)": 6.39}}, {"state": "the path's start", "is": "a minimum", "energy_eV": -1.15, "lengths_Å": {"H107–C126": 2.26, "Al121–O102": 4.1, "O102–H107": 0.97, "Al121–C126": 1.98, "Al121–O115": 1.97}, "bonded_neighbours_Å": {"O102": "H107 0.97, Si67 1.63", "H107": "O102 0.97", "O115": "H120 1.01, Si75 1.64, Al121 1.97", "Al121": "C130 1.97, C126 1.98, C122 1.99, O115 1.97", "C126": "H128 1.09, H127 1.10, H129 1.10, Al121 1.98"}, "bader_charges_e": {"O102": -1.47, "H107": 0.64, "O115": -1.57, "Al121": 2.42, "C126": -0.69, "sum over the atoms from the gas": 0.06}, "gap_eV": {"r²SCAN+rVV10": 4.1, "HSE06-D3(BJ)": 4.9}, "dipole_e_Å": -0.4}, {"state": "the saddle", "is": "a saddle", "energy_eV": -0.72, "lengths_Å": {"H107–C126": 1.37, "Al121–O102": 3.15, "O102–H107": 1.27, "Al121–C126": 2.11, "Al121–O115": 1.92}, "angles_deg": {"O102–H107–C126": 165, "Al121–C126–H107": 76, "H107–O102–Al121": 34, "C126–Al121–O102": 56}, "imaginary_wavenumber_per_cm": 1008, "bonded_neighbours_Å": {"O102": "Si67 1.59", "H107": "C126 1.37", "O115": "H120 1.01, Si75 1.66, Al121 1.92", "Al121": "O115 1.92, C122 1.94, C130 1.95, C126 2.11", "C126": "H127 1.09, H129 1.09, H128 1.10, H107 1.37, Al121 2.11"}, "bader_charges_e": {"O102": -1.52, "H107": 0.47, "O115": -1.57, "Al121": 2.43, "C126": -0.66}, "gap_eV": {"r²SCAN+rVV10": 4.63, "HSE06-D3(BJ)": 5.46}, "dipole_e_Å": -0.16}, {"state": "intermediate 1", "is": "a minimum", "energy_eV": -1.03, "lengths_Å": {"H107–C126": 1.11, "Al121–O102": 3.5, "O102–H107": 2.02, "Al121–C126": 2.42, "Al121–O115": 1.85}}, {"state": "the path's end", "is": "a minimum", "energy_eV": -2.97, "lengths_Å": {"H107–C126": 1.09, "Al121–O102": 1.8, "O102–H107": 3.08, "Al121–C126": 3.85, "Al121–O115": 1.99}, "bonded_neighbours_Å": {"O102": "Si67 1.60, Al121 1.80", "H107": "C126 1.09", "O115": "H120 1.00, Si75 1.66, Al121 1.99", "Al121": "O102 1.80, O115 1.99, C122 1.95, C130 1.95", "C126": "H127 1.09, H128 1.09, H129 1.09, H107 1.09"}, "bader_charges_e": {"O102": -1.68, "H107": -0.01, "O115": -1.56, "Al121": 2.46, "C126": 0.01}, "gap_eV": {"r²SCAN+rVV10": 4.34, "HSE06-D3(BJ)": 5.17}, "dipole_e_Å": -0.32}, {"state": "the surface after the step", "is": "a minimum", "lengths_Å": {"Al121–O102": 1.8, "Al121–O115": 1.98}, "bonded_neighbours_Å": {"O102": "Si67 1.60, Al121 1.80", "O115": "H120 1.00, Si75 1.66, Al121 1.98", "Al121": "O102 1.80, O115 1.98, C122 1.95, C130 1.95"}, "bader_charges_e": {"O102": -1.68, "O115": -1.56, "Al121": 2.46}, "gap_eV": {"r²SCAN+rVV10": 4.33, "HSE06-D3(BJ)": 5.16}, "band_edges_from_the_vacuum_eV": {"r²SCAN+rVV10": {"highest_filled": -6.53, "lowest_empty": -2.2}, "HSE06-D3(BJ)": {"highest_filled": -7.15, "lowest_empty": -1.99}}, "dipole_e_Å": -0.34}, {"state": "the leaving gas", "is": "a molecule of CH₄", "lengths_Å": {"H107–C126": 1.09}, "bonded_neighbours_Å": {"H107": "C126 1.09", "C126": "H128 1.09, H127 1.09, H129 1.09, H107 1.09"}, "bader_charges_e": {"H107": -0.01, "C126": 0.02}, "homo_lumo_gap_eV": {"r²SCAN+rVV10": 9.74, "HSE06-D3(BJ)": 10.18}}]}, "structures": {"about": "Positions in Å of the reacting groups and the atoms that hold them, with the vacuum along +z. The slab is periodic in its plane, so two bonded atoms may be printed a cell apart. The minima and saddles are r²SCAN+rVV10's.", "the path's start": "Si67 5.36 7.25 13.49; Si75 1.46 5.27 13.62; O102 4.81 6.26 14.66; H107 4.39 6.61 15.46; O115 1.35 6.18 14.98; H120 1.02 7.13 14.86; Al121 1.41 5.76 16.91; C122 1.23 3.78 16.87; H123 0.53 3.45 16.10; H124 0.84 3.39 17.81; H125 2.21 3.32 16.72; C126 3.22 6.44 17.39; H127 4.03 5.74 17.17; H128 3.30 6.65 18.46; H129 3.44 7.41 16.91; C130 -0.12 6.83 17.51; H131 -1.02 6.66 16.92; H132 -0.39 6.60 18.55; H133 0.08 7.91 17.49", "the saddle": "Si67 5.28 7.19 13.54; Si75 1.46 5.29 13.62; O102 4.67 6.25 14.68; H107 4.12 6.80 15.69; O115 1.44 6.24 14.99; H120 1.00 7.15 14.87; Al121 2.27 6.15 16.71; C122 2.88 4.34 17.07; H123 2.08 3.61 16.91; H124 3.16 4.25 18.12; H125 3.73 4.01 16.47; C126 3.78 7.62 16.74; H127 4.80 7.96 16.60; H128 3.74 7.40 17.82; H129 3.14 8.49 16.55; C130 0.88 6.99 17.80; H131 -0.05 6.41 17.77; H132 1.17 7.04 18.86; H133 0.64 8.01 17.50", "the path's end": "Si67 5.22 7.23 13.59; Si75 1.46 5.32 13.63; O102 4.55 6.31 14.71; H107 6.92 5.79 16.62; O115 1.63 6.26 14.99; H120 1.16 7.14 14.96; Al121 3.32 6.36 16.02; C122 3.38 4.73 17.08; H123 2.51 4.66 17.74; H124 4.26 4.72 17.73; H125 3.42 3.80 16.50; C126 6.95 6.65 17.29; H127 7.98 6.89 17.52; H128 6.41 6.40 18.20; H129 6.48 7.51 16.81; C130 3.12 8.10 16.87; H131 2.37 8.05 17.67; H132 4.06 8.42 17.35; H133 2.83 8.93 16.22"}, "run_times": ["search for the step's paths with the learned potential PET-MAD and D3(BJ) (133 atoms): 6,453 s on 16 vCPUs (AMD EPYC).", "first guesses at the step's saddles with the learned potential PET-MAD and D3(BJ) (133 atoms): 617 s on 16 vCPUs (AMD EPYC).", "searches for saddles and their ends with a learned potential, and not DFT, 3 runs (133 atoms): 46 to 154 s each on one shared H100.", "turning groups about their bonds, with no energies: 3 s on 4 vCPUs (AMD EPYC).", "relaxations with a learned potential, and not DFT, 2 runs (128 to 133 atoms): 42 to 43 s each on one shared H100.", "checks of the proposed structures with the learned potential PET-MAD and D3(BJ), 2 runs (133 atoms): 50 to 282 s each on 8 vCPUs (AMD EPYC, Intel Xeon).", "r²SCAN+rVV10 relaxation in our DFT code, with the learned potential PET-MAD choosing the steps, 10 runs (120 to 133 atoms): 37 to 616 s each on 16 vCPUs (AMD EPYC, Intel Xeon).", "r²SCAN+rVV10 single point in our DFT code, with a search for lower electronic states, 14 runs (120 to 133 atoms): 42 to 127 s each on 16 vCPUs (AMD EPYC, AMD EPYC 9755, Intel Xeon, Intel Xeon 6975P-C).", "r²SCAN+rVV10 relaxation of a molecule in our DFT code, with the learned potential PET-MAD choosing the steps, 3 runs (5 to 13 atoms): 22 to 27 s each on 8 vCPUs (AMD EPYC, Intel Xeon).", "r²SCAN+rVV10 single point of a molecule in our DFT code, with a search for lower electronic states, 3 runs (5 to 13 atoms): 19 to 34 s each on 8 vCPUs (AMD EPYC, AMD EPYC 9755).", "r²SCAN+rVV10 search for saddles and their ends in our DFT code, with the learned potential PET-MAD choosing the steps (133 atoms): 1,419 s on 16 vCPUs (AMD EPYC).", "search for the lowest product with the learned potential PET-MAD and D3(BJ) (133 atoms): 989 s on 16 vCPUs (AMD EPYC).", "rev-vdW-DF2 single point of a molecule in our DFT code, with a search for lower electronic states, 2 runs (5 to 13 atoms): 17 to 18 s each on 8 vCPUs (AMD EPYC).", "RPBE single point of a molecule in our DFT code, with a search for lower electronic states, 2 runs (5 to 13 atoms): 7 to 9 s each on 8 vCPUs (AMD EPYC).", "HSE06-D3(BJ) single point of a molecule in our DFT code, with a search for lower electronic states, 2 runs (5 to 13 atoms): 14 to 23 s each on 8 vCPUs (AMD EPYC).", "ωB97M-V single point of a molecule in our DFT code, with a search for lower electronic states, 2 runs (5 to 13 atoms): 47 to 65 s each on 8 vCPUs (AMD EPYC).", "rev-vdW-DF2 single point in our DFT code, with a search for lower electronic states (120 atoms): 37 s on 16 vCPUs (AMD EPYC).", "RPBE single point in our DFT code, with a search for lower electronic states (120 atoms): 27 s on 16 vCPUs (Intel Xeon).", "HSE06-D3(BJ) single point in our DFT code, with a search for lower electronic states (120 atoms): 12 s on one H200.", "ωB97M-V single point in our DFT code, with a search for lower electronic states (120 atoms): 21 s on one H200.", "rev-vdW-DF2 single points on 4 structures in our DFT code, with a search for lower electronic states (133 atoms): 136 s on 16 vCPUs (AMD EPYC).", "RPBE single points on 4 structures in our DFT code, with a search for lower electronic states (133 atoms): 137 s on 16 vCPUs (AMD EPYC 9755).", "HSE06-D3(BJ) single points on 4 structures in our DFT code, with a search for lower electronic states (133 atoms): 58 s on one H100.", "ωB97M-V single points on 4 structures in our DFT code, with a search for lower electronic states (133 atoms): 187 s on one H100.", "r²SCAN+rVV10 force constants by finite differences in our DFT code, 5 runs (120 to 133 atoms): 595 to 915 s each on 16 vCPUs (AMD EPYC, Intel Xeon, Intel Xeon 6975P-C).", "r²SCAN+rVV10 force constants by finite differences in our DFT code, 2 runs (5 to 13 atoms): 91 to 294 s each on 8 vCPUs (AMD EPYC).", "single points of a molecule or a capped cluster in HSE06-D3(BJ), ωB97M-V, r²SCAN+rVV10, in a triple-zeta basis, in our DFT code, 7 runs (5 to 25 atoms): 5 to 28 s each on 8 vCPUs (AMD EPYC, AMD EPYC 9755).", "CCSD(T) of a molecule or a capped cluster in a triple-zeta basis, with MP2 in a quadruple-zeta one, in our DFT code, 3 runs (5 to 13 atoms): 8 to 37 s each on 8 vCPUs (AMD EPYC).", "CCSD(T) of a molecule or a capped cluster in a triple-zeta basis, with MP2 in a quadruple-zeta one, in our DFT code, 4 runs (20 to 25 atoms): 149 to 352 s each on 16 vCPUs (AMD EPYC, Intel Xeon)."]}